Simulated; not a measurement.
{"formula": "RbBC4N4", "space_group": "I4_1/a", "property": "spin–orbit splittings at the band edges", "method": {"name": "r²SCAN with spin–orbit coupling", "program": "dft", "known_error": "In our tests on 11 semiconductors with no atom heavier than tellurium, r²SCAN's split-off energies were typically 5% under the measured ones (in Carrier and Wei, arXiv:cond-mat/0403409), while its gaps are usually too narrow, and its spin splittings have had only one test against measurement (Sakano et al., arXiv:1205.3005)."}, "notes": ["The bands, and so the gap, were made self-consistent with spin–orbit coupling, with no atom moved.", "The crystal has an inversion, which with time reversal keeps every level twofold, so no band's spins are split.", "Coordinates of k are in the reciprocal axes of the conventional cell.", "The remaining notes are on the crystal's structure and ground state.", "The gap in r²SCAN is typically 20 to 30% too narrow, by our tests."], "structure": {"origin_choice": 2, "cell": {"a": 7.118, "c": 14.642}, "sites": [["Rb", "4a", 0, 0.25, 0.125], ["B", "4b", 0, 0.25, 0.625], ["C", "16f", 0.109, 0.1023, 0.6863], ["N", "16f", 0.1902, 0.493, 0.2709]], "relaxed_in": "r²SCAN", "starting_structure": "a measured one from the Crystallography Open Database"}, "values": {"r²SCAN_gap_without_the_coupling_eV": 6.71, "r²SCAN_gap_with_the_coupling_eV": 6.71, "valence_top_at": "zone-boundary point k = (0, 0, 1)", "conduction_bottom_at": "near k = (0.07, 0.5, 0.01)", "valence_spin_splitting_meV": 0, "valence_spin_splitting_coefficient_α_eV_Å": 0, "conduction_spin_splitting_meV": 0, "conduction_spin_splitting_coefficient_α_eV_Å": 0}, "ground_state": {"method": "r²SCAN", "program": "dft", "energy_above_hull_meV_per_atom": 393, "magnetic_order": "none"}, "notes_on_the_results": {"notes": ["Without the coupling, neither edge is a threefold level that lies clear of the other bands, so no split-off energy is given."]}, "run_times": {"this_property": ["r²SCAN+SOC single point with band energies (20 atoms, 32 k-points, with a search for the band edges over many further k-points): 17 s on 16 vCPUs (AMD EPYC)."]}}